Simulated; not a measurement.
{"formula": "Ga2S3", "space_group": "Imm2", "property": "spin–orbit splittings at the band edges", "method": {"name": "r²SCAN with spin–orbit coupling", "program": "dft", "known_error": "In our tests on 11 semiconductors with no atom heavier than tellurium, r²SCAN's split-off energies were typically 5% under the measured ones (in Carrier and Wei, arXiv:cond-mat/0403409), while its gaps are usually too narrow, and its spin splittings have had only one test against measurement (Sakano et al., arXiv:1205.3005)."}, "notes": ["The bands, and so the gap, were made self-consistent with spin–orbit coupling, with no atom moved.", "Coordinates of k are in the reciprocal axes of the conventional cell.", "The remaining notes are on the crystal's structure and ground state.", "The gap in r²SCAN is typically 20 to 30% too narrow, by our tests."], "values": {"r²SCAN_gap_without_the_coupling_eV": 1.95, "r²SCAN_gap_with_the_coupling_eV": 1.95, "valence_top_at": "zone-boundary point k = (0, 1, 0)", "conduction_bottom_at": "Γ", "valence_spin_splitting_meV": 0, "valence_spin_splitting_coefficient_α_eV_Å": "under 0.05", "conduction_spin_splitting_meV": 0, "conduction_spin_splitting_coefficient_α_eV_Å": "under 0.05"}, "measured": ["Measured on Ga2S3 (Cc): band gap 3.2 eV.", "Measured on Ga2S3 (Cc): band gap 3.4 eV."], "structure": {"cell": {"a": 3.677, "b": 11.135, "c": 5.365}, "sites": [["Ga", "4d", 0, 0.1593, 0], ["S", "2a", 0, 0, 0.2434], ["S", "4d", 0, 0.3338, 0.2358]], "relaxed_in": "r²SCAN", "starting_structure": "a calculated one from the Alexandria database"}, "ground_state": {"method": "r²SCAN", "program": "dft", "energy_above_hull_meV_per_atom": 0, "magnetic_order": "none"}, "notes_on_the_results": {"notes": ["Without the coupling, neither edge is a threefold level that lies clear of the other bands, so no split-off energy is given.", "Spins at the valence edge: the band's two branches lie within 1 meV of each other. Near the zone-boundary point k = (0, 1, 0) they have no splitting that is linear in k, or one with a coefficient under 0.05 eV Å.", "Spins at the conduction edge: the band's two branches lie within 1 meV of each other. Near Γ they have no splitting that is linear in k, or one with a coefficient under 0.05 eV Å."]}, "run_times": {"this_property": ["r²SCAN+SOC single point with band energies (5 atoms, 72 k-points, with a search for the band edges): 29 s on 16 vCPUs (AMD EPYC)."]}}